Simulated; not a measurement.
{"formula": "KSiSe3", "space_group": "P-1", "property": "electric field gradients and quadrupole couplings", "method": {"name": "r²SCAN+rVV10", "program": "dft", "known_error": "In our tests on 74 crystals, 83 quadrupole couplings of various elements lay typically 10% from the measured ones, and within 25% four times in five, though small ones can be far off."}, "notes": ["The gradients are for atoms at rest. Vzz is the tensor's principal value of largest size. A coupling is the size of eQVzz/h, for the isotope's tabulated quadrupole moment Q (Stone, IAEA, INDC(NDS)-0833, 2021). A site's number counts its element's sites in the structure's order.", "The remaining notes are on the crystal's structure and ground state.", "The gap in r²SCAN+rVV10 is typically 20 to 30% too narrow, by our tests."], "caution": "Some of these results are doubtful; see the notes after them.", "structure": {"cell": {"a": 6.721, "b": 7.188, "c": 7.106, "alpha": 104.71, "beta": 101.94, "gamma": 114.8}, "sites": [["K", "2i", 0.2232, 0.3396, 0.1893], ["Si", "2i", 0.1461, 0.8871, 0.4382], ["Se", "2i", 0.1995, 0.6647, 0.6042], ["Se", "2i", 0.2515, 0.224, 0.6883], ["Se", "2i", 0.2915, 0.8952, 0.1882]], "relaxed_in": "r²SCAN+rVV10", "starting_structure": "a calculated one from the Alexandria database"}, "values": {"sites": {"K": {"Vzz_1e21_V_per_m2": 0.91, "asymmetry": 0.32, "Vzz_axis": "at 83° to its shortest bond (to Se)", "isotope": "39K", "quadrupole_coupling_size_MHz": 1.32, "highest_NQR_line_MHz": 0.673}, "Si": {"Vzz_1e21_V_per_m2": -3.06, "asymmetry": 0.36}, "Se1": {"Vzz_1e21_V_per_m2": -49.3, "asymmetry": 0.84}, "Se2": {"Vzz_1e21_V_per_m2": -29.4, "asymmetry": 0.61}, "Se3": {"Vzz_1e21_V_per_m2": 27.6, "asymmetry": 0.4}}}, "ground_state": {"method": "r²SCAN+rVV10", "program": "dft", "energy_above_hull_meV_per_atom": 31, "magnetic_order": "none"}, "notes_on_the_results": {"notes": ["Where the asymmetry is near 1, Vzz's sign and axis say little."]}, "run_times": {"this_property": ["r²SCAN+rVV10 single point with electric field gradients (10 atoms, 150 k-points): 11 s on 16 vCPUs (Intel Xeon)."]}}